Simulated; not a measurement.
{"formula": "Sc7Pt2Se2", "space_group": "Imm2", "property": "relaxed structure and formation energy", "method": {"name": "r²SCAN", "program": "dft", "known_error": "On alloys and other crystals with few anions or none in our tests, it missed measured formation enthalpies by 0.05 eV per atom and volumes by 1.5% on average. Its competing phases and elements may have used any of our builds. Put on one zero, their energies agreed within 0.13 meV per atom in nine of ten, but about one magnetic run in fifty ended in another state."}, "notes": ["A learned potential took the relaxation's first steps, and DFT finished it. No distortion of lower symmetry was looked for, except any that an order of spins or orbitals brings, so the crystal may be unstable against one.", "The values with spin–orbit coupling rest on a further run, with no atom moved and the spins started along c. All the others leave it out.", "The hull is built from a list of measured and predicted phases of these elements, in the same method. Most of those were relaxed by a learned potential and then loosely by DFT, which in a few left the potential's cell as it was.", "In our tests the cohesive energies of 22 transition metals missed by 0.4 eV per atom on average, and a compound carries its elements' errors in proportion.", "The states at the Fermi level are averaged over about 0.1 eV.", "A label such as Sc1 counts that element's sites, in the structure's order.", "The formation energy is relative to hcp Sc (ferromagnetic in r²SCAN, unlike the real metal; the moments lower that metal by about 40 meV per Sc atom), fcc Pt and trigonal Se.", "Our list of phases has no other structure of this formula, so none was compared."], "caution": "Some of these results are doubtful; see the notes after them.", "values": {"formation_energy_eV_per_atom": -1.244, "energy_above_hull_meV_per_atom": 0, "cohesive_energy_eV_per_atom": 5.3, "band_gap_eV": 0.0, "states_at_fermi_level_per_eV_per_atom": 0.72, "unenhanced_sommerfeld_coefficient_mJ_per_K2_per_mol_of_atoms": 1.7, "density_g_per_cm3": 6.3, "volume_Å3_per_atom": 20.69, "magnetic_order": "ferromagnetic", "kind_of_order_is_decided_in_this_method": false, "net_moment_μB_per_formula_unit": 0.69, "formation_energy_with_spin_orbit_eV_per_atom": -1.244, "band_gap_with_spin_orbit_eV": 0.0, "states_at_fermi_level_with_spin_orbit_per_eV_per_atom": 0.72, "dimensions_of_bonding": 3, "is_polar": true, "nearest_neighbours_Å": {"Sc–Pt": 2.65, "Sc–Se": 2.77}, "neighbours": {"Sc1": "3 Se (2 at 2.89 and 1 at 3.01 Å), 10 Sc (4 at 3.33, 4 at 3.41 and 2 at 3.69 Å) and 2 Pt at 3.41 Å", "Sc2": "2 Pt at 2.71 Å, 3 Se (1 at 2.77 and 2 at 2.86 Å) and 9 Sc at 3.21 to 3.69 Å", "Sc3": "3 Pt (2 at 2.65 and 1 at 2.88 Å), 1 Se at 2.79 Å and 10 Sc at 3.21 to 3.69 Å", "Sc4": "3 Pt (2 at 2.76 and 1 at 3.40 Å), 2 Se at 2.80 Å and 10 Sc at 3.28 to 3.69 Å", "Pt": "9 Sc (7 at 2.65 to 2.88 and 2 at 3.40 to 3.41 Å)", "Se1": "7 Sc (2 at 2.77, 4 at 2.80 and 1 at 3.01 Å)", "Se2": "8 Sc (2 at 2.79, 4 at 2.86 and 2 at 2.89 Å)"}, "shortest_distances_of_other_pairs_Å": {"Pt–Pt": 3.69}, "lowest_mixture_of_other_formulas": [{"formula": "Sc2Pt", "space_group": "Pnma", "share_of_atoms": 0.545, "formation_energy_eV_per_atom": -1.047, "structure_is_from": "the Materials Project"}, {"formula": "ScSe", "space_group": "P6_3/mmc", "share_of_atoms": 0.364, "formation_energy_eV_per_atom": -1.836, "structure_is_by_analogy": true}, {"formula": "Sc", "share_of_atoms": 0.091}], "energy_above_that_mixture_meV_per_atom": -5}, "structure": {"cell": {"a": 3.695, "b": 14.064, "c": 8.759}, "sites": [["Sc", "2a", 0, 0, 0], ["Sc", "4d", 0, 0.122, 0.4076], ["Sc", "4d", 0, 0.3185, 0.6233], ["Sc", "4d", 0, 0.3638, 0.2563], ["Pt", "4d", 0, 0.2376, 0.9252], ["Se", "2a", 0, 0, 0.6559], ["Se", "2b", 0, 0.5, 0.7532]], "relaxed_in": "r²SCAN", "before_relaxation": {"source": "a guess, made by putting other elements into another crystal's structure, and relaxing or resizing it with learned potentials", "space_group": "Imm2", "cell": {"a": 3.665, "b": 14.128, "c": 8.753}, "sites": [["Sc", "2a", 0, 0, 0], ["Sc", "4d", 0, 0.12, 0.409], ["Sc", "4d", 0, 0.3178, 0.6223], ["Sc", "4d", 0, 0.3646, 0.2544], ["Pt", "4d", 0, 0.2387, 0.9218], ["Se", "2a", 0, 0, 0.6564], ["Se", "2b", 0, 0.5, 0.7495]]}}, "notes_on_the_results": {"notes": ["Through its 1 to 3 Se, each Sc shares a face with 0 to 1 Sc, edges with 0 to 2 Sc, and corners with 7 to 16 Sc (Sc–Se–Sc 69 to 143°). That count leaves out Pt.", "The ScSe in the mixture lies 33 meV per atom below a measured form, which is in space group Fm-3m (COD 1537916).", "The relaxed crystal is itself among the listed phases, one built by analogy with a form of Lu₇Pt₂Se₂.", "The magnetic order is undecided, since the lowest states are too close to rank with confidence. DFT often gives a metal weak moments that the real one lacks, so this one's may not be real."]}, "run_times": {"relaxation_and_ground_state": ["The learned potential PET-MAD, first guess at the structure, which DFT may not use (11 atoms): 17 s on 4 vCPUs (AMD EPYC).", "r²SCAN single point, 5 runs (11 atoms): from 15 s (144 k-points, light settings) to 52 s (144 k-points, spin-polarised, light settings) on 4 vCPUs (AMD EPYC), summing to 3.0 min.", "r²SCAN single point, 6 runs: from 16 s (11 atoms, 432 k-points) to 93 s (22 atoms, 72 k-points, spin-polarised, light settings) on 16 vCPUs (AMD EPYC), summing to 4.1 min.", "r²SCAN relaxation (11 atoms, 216 k-points, spin-polarised, 5 steps): 43 s on 16 vCPUs (AMD EPYC).", "r²SCAN single point with band energies (11 atoms, 432 k-points, bands at 166 k-points, spin-polarised): 55 s on 16 vCPUs (AMD EPYC).", "r²SCAN single point with density of states (11 atoms, 96 k-points, 768-point k-mesh for the density of states, spin-polarised): 30 s on 16 vCPUs (AMD EPYC).", "r²SCAN+SOC single point with density of states (11 atoms, 96 k-points, 768-point k-mesh for the density of states): 1.9 min on 16 vCPUs (AMD EPYC).", "Together these used 2.4 vCPU-hours."]}}